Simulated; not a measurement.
{"formula": "Mg2Ge2As3P", "space_group": "C2", "property": "lattice thermal conductivity", "of": {"temperature_K": 600}, "method": {"name": "the phonons' Boltzmann equation with three-phonon, four-phonon and isotope scattering, and wave-like tunnelling between branches, on forces from r²SCAN", "program": "The DFT code, phono3py 4.13 and FourPhonon 1.3, with our own scripts for the force constants", "known_error": "In our test of r²SCAN near 300 K on 44 crystals that are bonded in three dimensions, it lay typically 13% above single crystals' measured values and 50% above polycrystals', and one in ten was off by a factor of 2."}, "notes": ["As and P are ordered here on sites with like surroundings, over which a real sample may mix them at random. The conductivity is the ordered model's. Scattering by disorder is left out, so the disordered alloy's may be several times lower, above all where it mixes unlike masses.", "The conductivity is a mean over directions, for the perfect lattice as it is at 0 K, whether or not that survives to this temperature.", "The force constants were fitted to the forces in 178 randomly displaced supercells, with Born charges found by perturbation theory with r²SCAN.", "The strongest bonds set the cubic forces' share, which says little of a loosely held atom.", "The carriers' medians are weighted by the heat that each mode carries, and that of the free path needn't be the product of the other two. These medians follow whichever modes still carry the heat, so more scattering can raise them.", "Branches are counted from the lowest at each wavevector.", "The phonons' mesh has 1,430 wavevectors, and a listed mode's share of the heat is that of all its equivalent wavevectors together. The modes nearest Γ also stand for the longer waves that the mesh misses, so their shares, and those of the lowest frequencies, depend on the mesh.", "Tunnelling between branches is in the conductivity, and is left out of the shares of the heat and of the medians.", "The grains' walls are taken to scatter every phonon. The values by axis within one grain have the bulk crystal's tunnelling.", "An element's sites are numbered in the order in which the structure lists them.", "Wavevectors q are in the reciprocal axes of the conventional cell.", "The remaining notes are on the crystal's structure and ground state.", "The gap in r²SCAN is typically 20 to 30% too narrow, by our tests."], "values": {"conductivity_W_per_m_K": 6.5, "conductivity_by_axis_W_per_m_K": {"a": 6.9, "b": 6.3, "c": 6.2}, "isotopically_pure_conductivity_W_per_m_K": 6.5, "conductivity_in_100_nm_grains_W_per_m_K": 3.6, "conductivity_by_axis_within_one_100_nm_grain_W_per_m_K": {"a": 3.7, "b": 3.5, "c": 3.4}, "frequency_below_which_heat_is_carried_in_100_nm_grains_cm-1": {"50%": 60, "90%": 133}, "percent_of_heat_by_the_lowest_three_branches_in_100_nm_grains": 67, "lattice_thermal_diffusivity_mm2_per_s": 3.8, "isochoric_heat_capacity_MJ_per_m3_K": 1.69, "heat_carriers": {"median_free_path_nm": 79, "median_speed_km_per_s": 2.6, "median_lifetime_ps": 27, "percent_of_heat_capacity_that_carries_half_the_heat": 0.76}, "frequency_below_which_heat_is_carried_cm-1": {"50%": 44, "90%": 109}, "percent_of_heat_by_frequency_cm-1": {"0 to 20": 12, "20 to 40": 29, "40 to 60": 27, "60 to 80": 12, "80 to 100": 6, "100 to 120": 5, "120 to 140": 2, "over 140": 5}, "percent_of_heat_by_branch": {"1": 29, "2": 30, "3": 22, "4": 2, "5": 3, "6": 3, "7 to 24": 12}, "modes_that_carry_the_most_heat": [{"branch": 3, "at": "q = (0, 0, 1/13)", "equivalent_wavevectors": 2, "frequency_cm-1": 26, "speed_km_per_s": 5.1, "lifetime_ps": 100, "percent_of_heat": 2.1}, {"branch": 1, "at": "q = (0, 0, 1/13)", "equivalent_wavevectors": 2, "frequency_cm-1": 13, "speed_km_per_s": 3.2, "lifetime_ps": 250, "percent_of_heat": 2.0}, {"branch": 2, "at": "q = (0, 1/11, 1/13)", "equivalent_wavevectors": 4, "frequency_cm-1": 21, "speed_km_per_s": 3.4, "lifetime_ps": 110, "percent_of_heat": 1.9}, {"branch": 3, "at": "q = (1/5, 0, −1/13)", "equivalent_wavevectors": 2, "frequency_cm-1": 31, "speed_km_per_s": 5.2, "lifetime_ps": 73, "percent_of_heat": 1.8}, {"branch": 2, "at": "q = (0, 1/11, 0)", "equivalent_wavevectors": 2, "frequency_cm-1": 17, "speed_km_per_s": 3.2, "lifetime_ps": 200, "percent_of_heat": 1.8}, {"branch": 3, "at": "q = (1/5, 1/11, −1/13)", "equivalent_wavevectors": 4, "frequency_cm-1": 42, "speed_km_per_s": 5.3, "lifetime_ps": 42, "percent_of_heat": 1.8}, {"branch": 3, "at": "q = (0, 1/11, 0)", "equivalent_wavevectors": 2, "frequency_cm-1": 25, "speed_km_per_s": 4.9, "lifetime_ps": 77, "percent_of_heat": 1.6}, {"branch": 1, "at": "q = (1/5, 0, 0)", "equivalent_wavevectors": 2, "frequency_cm-1": 20, "speed_km_per_s": 3.2, "lifetime_ps": 170, "percent_of_heat": 1.6}], "heat_capacity_weighted_anharmonic_linewidth_percent_of_frequency": 1.9, "cubic_forces_at_classical_thermal_displacements_percent_of_harmonic": 25, "four_phonon_percent_of_heat_carrying_phonons_scattering": 14, "tunnelling_percent_of_conductivity": 2}, "structure": {"cell": {"a": 12.411, "b": 5.931, "c": 5.892, "beta": 117.86}, "sites": [["Mg", "4c", 0.1209, 0, 0.8637], ["Ge", "4c", 0.1235, 0.488, 0.3786], ["As", "2a", 0, 0.7149, 0], ["As", "4c", 0.2501, 0.7412, 0.727], ["P", "2b", 0, 0.2741, 0.5]], "relaxed_in": "r²SCAN", "starting_structure": "a calculated one from the Open Quantum Materials Database"}, "ground_state": {"method": "r²SCAN", "program": "dft", "energy_above_hull_meV_per_atom": 12, "magnetic_order": "none"}, "notes_on_the_results": {"notes": ["The conductivity would be 17% higher without four-phonon scattering, and unchanged in the relaxation-time approximation.", "Our own correction for the longest sound waves, which phono3py's mesh samples poorly, gives 12% of the conductivity.", "Tunnelling isn't calculated again for the mean values without four-phonon scattering, with one isotope of each element and in grains, but is held at 0.13 W/(m K).", "By the fitted force constants, the lowest optical mode at Γ is 83 cm⁻¹, with 57% of its kinetic energy on As (33% on As1 and 23% on As2), 19% on Mg and 18% on Ge; and the lowest mode of the waves that double the cell, at q = (1, 0, 1/2), is 56 cm⁻¹, with 60% of its kinetic energy on As (31% on As1 and 29% on As2) and 32% on Ge.", "A separate calculation of its harmonic spectrum, by frozen waves, found no imaginary mode at its own wavevectors."]}, "run_times": {"this_property": ["Drawing of randomly displaced supercells: 1 s on 4 vCPUs (Intel Xeon).", "r²SCAN single point, 78 runs: from 9 s (40 atoms, 9 k-points) to 27 s (40 atoms, 3×3×3 k-mesh) on 16 vCPUs (AMD EPYC), summing to 18 min.", "r²SCAN single point, 104 runs: from 14 s (24 atoms, 9 k-points) to 35 s (32 atoms, 9 k-points) on 4 vCPUs (AMD EPYC), summing to 42 min.", "r²SCAN DFPT permittivity and Born charges with their ground state (8 atoms, 135 k-points, 476-point k-mesh for the density and further k-points of its own for the field's response): 1.9 min on 16 vCPUs (AMD EPYC).", "phono3py and FourPhonon, phonon Boltzmann transport with three-phonon scattering and randomly sampled four-phonon processes, after a fit of force constants to given forces (8 atoms, 1,430 three-phonon q-points): 5.9 min on 16 vCPUs (AMD EPYC).", "Together these used 9.6 vCPU-hours."]}}